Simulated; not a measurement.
{"formula": "VOF3", "space_group": "P2_1/c", "property": "point defect", "of": {"defect": "S on F's site", "site": ["F", "4e", 0.1537, 0.6365, 0.0458]}, "method": {"name": "r²SCAN+rVV10 supercell at one k-point, searched from several starting structures in PBEsol, corrected for its size, and set against HSE06's band edges", "program": "VASP 6.6.1, with our DFT code for the band edges and the permittivity, and pydefect 0.10.1 for the correction", "known_error": "Twenty-four acceptors' levels were 0.26 eV from measured ones on average, and mostly too deep; formation energies were 0.5 eV off for Schottky and Frenkel pairs, nearly all in halides, and a like calculation of neutral oxygen vacancies was 0.8 eV off."}, "notes": ["Charges from +3 to −1 were calculated, in a supercell of 80 atoms whose images lie 10.7 Å apart. There, at one mean-value k-point, away from Γ, VASP relaxed 21 defect structures with PBEsol, and then, with r²SCAN+rVV10, the best at each charge that the defect held. A relaxation stops, often at its first step in the second functional, once it is predicted to gain under 4 meV more in the first or 8 meV in the second, and that gain is counted. One that runs out of steps may have up to 50 meV left. The size correction (after Kumagai and Oba) uses a static permittivity of 3.7 to 6.4 by axis. Of two sites it is on the one that is lowest at a charge of −1, by 0.43 eV in PBEsol. Its other charges were started only there, and on another site its levels may differ.", "The remaining notes are on the crystal's structure and ground state.", "In our tests on thirteen oxides of pentavalent V, the gap in r²SCAN was from 13% narrower than the measured one to 30% wider, and more often wider."], "caution": "Some of these results are doubtful; see the notes after them.", "values": {"host_band_gap_eV": 5.4, "stable_charges": null, "transition_levels": [{"charges": "+3/+2", "above_valence_band_eV": 2.15, "below_conduction_band_eV": 3.25}, {"charges": "+2/+1", "above_valence_band_eV": null, "below_conduction_band_eV": null}, {"charges": "+1/0", "above_valence_band_eV": null, "below_conduction_band_eV": null}, {"charges": "0/-1", "above_valence_band_eV": 4.96, "below_conduction_band_eV": 0.44}], "formation_energy_with_fermi_level_at_valence_band_top_eV": {"+3": -5.15, "+2": -3.0, "+1": null, "0": 4.16, "-1": 9.11}, "formation_energy_with_fermi_level_in_mid_gap_eV": null, "growth_for_these_energies": {"chemical_potentials_from_elements_at_0_K_eV": {"S": -1.95, "F": -2.26}, "in_equilibrium_with": ["solid VF₄", "solid VOF₂ from our own calculations", "solid VO(SO₄) from the Materials Project"]}, "unpaired_electrons": {"+3": 2, "+2": 1, "+1": 0, "0": 1, "-1": 0}, "capture_of_a_carrier": {"charge_before": -1, "captures": "hole", "zero_phonon_line_eV": 4.95, "relaxation_energy_eV": 1.06, "mean_phonon_energy_meV": 44, "huang_rhys_factor": null, "classical_barrier_to_nonradiative_capture_eV": 3.56, "emission_peak_if_radiative_eV": 3.89, "emission_width_at_300_K_eV": 0.61}}, "structure": {"cell": {"a": 5.483, "b": 4.991, "c": 9.255, "beta": 91.19}, "sites": [["V", "4e", 0.1746, 0.0836, 0.3758], ["O", "4e", 0.3029, 0.1664, 0.9406], ["F", "4e", 0.0478, 0.2066, 0.2102], ["F", "4e", 0.1537, 0.6365, 0.0458], ["F", "4e", 0.4105, 0.6105, 0.8146]], "relaxed_in": "r²SCAN+rVV10", "starting_structure": "a measured one from the Crystallography Open Database"}, "ground_state": {"method": "r²SCAN+rVV10", "program": "our DFT code", "energy_above_hull_meV_per_atom": 0, "magnetic_order": "none"}, "notes_on_the_results": {"notes": ["Aligned by the mean electrostatic potential, HSE06's valence-band top lies 0.89 eV below r²SCAN+rVV10's, and its conduction-band bottom 0.77 eV above r²SCAN+rVV10's, whose gap is 3.74 eV with the supercell's settings. Unless it is said below, a deep level stays put while those edges move, so its depth changes by that edge's shift.", "At a charge of −1, it has 2 V at 2.22 to 2.28 Å, where F had 2 V at 1.92 to 1.97 Å and 1 F at 2.31 Å (of which 1 F is now 2.73 Å away), and lies 0.4 Å off the site. At a charge of 0, with one unpaired electron and 80% of the atoms' spin on one V, it has 1 O at 1.58 Å, where F had 2 V at 1.92 to 1.97 Å and 1 F at 2.31 Å (of which 2 V are now 2.39 to 2.57 Å away and 1 F is now 2.81 Å away), and lies 0.9 Å off the site, and one O atom has moved 0.7 Å towards the defect's site. At a charge of +2, with one unpaired electron and 68% of the atoms' spin on two V, it has 2 O at 1.49 Å, where F had 2 V at 1.92 to 1.97 Å and 1 F at 2.31 Å (of which 2 V are now 2.91 to 3.76 Å away and 1 F is now 3.24 Å away), and lies 1.7 Å off the site. At a charge of +3, with two unpaired electrons and 90% of the atoms' spin on two V, it has 2 O at 1.44 Å, where F had 2 V at 1.92 to 1.97 Å and 1 F at 2.31 Å (of which 2 V are now 3.54 to 4.10 Å away and 1 F is now 3.59 Å away), and lies 2.1 Å off the site, and one F atom has moved 0.7 Å towards the defect's site.", "By these energies the crystal can't form from F₂ and O₂ at 1000 K and 1 bar (−1.09 eV for F and −1.10 eV for O), so the growth that needs the least of those gases is taken, whether or not it is the best.", "At a charge of −1 the defect can capture a hole from the valence-band top, which frees 4.95 eV. The atoms then move, by 9.1 amu^½ Å in mass-weighted distance, and give 1.06 eV to phonons, so the emission peaks at 3.89 eV. Of that relaxation, 0.31 eV is the correction for the cell's size, mostly for the ions' polarisation beyond it. The motion and its forces are only those within the cell. By the forces that set off that motion, the phonons' mean energy is 44 meV, and so the Huang–Rhys factor is 24. That makes the band 0.51 eV wide at half its height in the cold, and 0.61 eV at 300 K. The two states' parabolas cross 3.6 eV up, which is the classical barrier to capture without light. Any error in HSE06's gap passes into these energies. Stiff modes rule the phonons' mean energy, and far softer ones the atoms' motion, so that Huang–Rhys factor can't be trusted. The hole is taken from its band's edge, though by this method it first traps itself in this crystal, by 1.00 eV, which would lower the zero-phonon line by as much. In our tests in GaN, this method's emission peaks were 0.15 to 0.9 eV too low.", "It didn't settle on every site, so a lower one may have been missed.", "The closed shell at a charge of +1 came out unstable beside a stable open one, from whose structure it wasn't started. So a lower form or spin of it may have been missed, and its energy and levels aren't settled. That charge may be the lowest in mid-gap, so the energy there isn't settled.", "These numbers aren't settled, and are only for information. The charges that came out stable are +3, +2, 0 and −1. With the Fermi level at the valence-band top, the formation energy came out at 0.69 eV at a charge of +1. Counted from the valence-band top, the runs put the level (+2/0) at 3.58 eV. In mid-gap the formation energy came out at 2.40 eV.", "With the Fermi level less than 1.72 eV above the valence-band top its energy is below zero, so it would form until it had pushed the Fermi level back.", "The size correction reaches 3.4 eV, so the energy at a charge of +3 and +2 is less sure. The level (0/−1) lies inside r²SCAN's own conduction band, and would leave the gap if it moved with that edge to HSE06's. By this method, the last electron at a charge of −1 is bound hardly more deeply, if at all, than one that traps itself in the perfect crystal, which gains 0.82 eV with its self-interaction avoided. So it may belong or pass to the host, and that charge may not be stable. Its structure at a charge of +1 isn't described here, and may differ by bonds that are broken or made. No charge more positive than +3 was calculated, though it may reach one, so a level may be missing, and the formation energy too high. Each charge's spin was chosen at a k-point that splits degenerate levels, and in PBEsol unless another came close there, so a higher one may be the true one. At a charge of +3 it has moved so far that it is really an interstitial beside a vacancy. Only the nearest neighbours are listed, so longer bonds may be left out. In such a compound of V, HSE06's gap may be too wide as well as too narrow, and the levels' depths err with it. The edges' error also passes into the formation energies of charged states, and of those with a shallow or localised carrier."]}, "run_times": {"this_property": ["Our DFT code, r²SCAN single point (20 atoms, 36 k-points): 10 s on 4 vCPUs (AMD EPYC).", "Our DFT code, r²SCAN single point (20 atoms, 150 k-points): 8 s on 16 vCPUs (AMD EPYC).", "Our DFT code, r²SCAN single point with band energies, 2 runs (20 atoms, 36 k-points): 7 s (bands at 46 k-points) and 9 s (bands at 93 k-points) on 16 vCPUs (AMD EPYC).", "Our DFT code, r²SCAN single point with band energies (20 atoms, 72 k-points, bands at 4 k-points): 16 s on 4 vCPUs (AMD EPYC).", "Our DFT code, HSE06 single point with band energies (20 atoms, 24 k-points, bands at 5 k-points): 71 s on 16 vCPUs (AMD EPYC).", "Our DFT code, r²SCAN DFPT Γ-point phonons, permittivity and Born charges with their ground state (20 atoms, 36 k-points, further k-points of its own for the field's response): 46 s on 16 vCPUs (AMD EPYC).", "pydefect, finite-size charge corrections, 23 runs: 2 to 3 s each on 4 vCPUs (AMD EPYC), summing to 57 s.", "Its runs, timed or not, include those on the perfect crystal, and any on an element, but not those behind its hull of competing phases."]}}